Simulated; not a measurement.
{"formula": "Cs2U3RuO12", "space_group": "R-3m", "property": "effective masses", "method": {"name": "r²SCAN without spin–orbit coupling or phonons, as the bare bands' conductivity masses, averaged over each edge's carriers at 300 K", "program": "The DFT code and BoltzTraP2 26.3.1"}, "notes": ["A carrier's mass is the harmonic mean over directions.", "The distance to the next band is the least at one k-point, among the states within 0.1 eV of the edge.", "The masses are averaged over magnetic domains.", "The moments are held in their order, which a real crystal may have lost at 300 K. Another order, even of nearly the same energy, can halve or double a heavy mass.", "In reality an actinide's 5f bands are much changed by spin–orbit coupling and by correlation, which are left out, so the figures for any edge that is made of them are only a rough guide.", "The remaining notes are on the crystal's structure and ground state.", "The magnetic orders were compared without spin–orbit coupling, which is strong on Ru, and can change which is lowest.", "r²SCAN can choose the wrong magnetic order, or give one to a crystal that really has none."], "caution": "Some of these results are doubtful; see the notes after them.", "values": {"electron_mass_mₑ": 3.4, "electron_masses_by_direction_mₑ": {"in the ab plane": 6.1, "along c": 1.8}, "electron_density_of_states_mass_mₑ": 7.1, "effective_density_of_conduction_states_at_300_K_per_cm3": 4.8e+20, "distance_to_the_next_conduction_band_of_its_spin_eV": 0.02, "hole_mass_mₑ": 3.9, "hole_masses_by_direction_mₑ": {"in the ab plane": 2.7, "along c": 33}, "hole_density_of_states_mass_mₑ": 6.6, "effective_density_of_valence_states_at_300_K_per_cm3": 4.2e+20, "distance_to_the_next_valence_band_of_its_spin_eV": 0.52}, "structure": {"cell": {"a": 7.885, "c": 18.05}, "sites": [["Cs", "6c", 0, 0, 0.3717], ["U", "9d", 0.5, 0, 0.5], ["Ru", "3a", 0, 0, 0], ["O", "18h", 0.1191, 0.8809, 0.9385], ["O", "18h", 0.1272, 0.8728, 0.1944]], "relaxed_in": "r²SCAN", "starting_structure": "a calculated one from the Alexandria database"}, "ground_state": {"method": "r²SCAN", "program": "dft", "energy_above_hull_meV_per_atom": 16, "magnetic_order": "antiferromagnetic"}, "notes_on_the_results": {"notes": ["The gap of these bands, 0.49 eV, is well under HSE06's, 1.91, but HSE06 can overstate the gaps of such compounds, so either may be the nearer.", "The real crystal may be a metal, without these band edges.", "The magnetic cell is twice as large as the crystal's primitive cell. That folds the bands, so the next band can be the same one, brought from another wavevector.", "The remaining notes are on the crystal's structure and ground state.", "In its magnetic order, a distortion strains the crystal by up to 0.3% and shifts atoms by up to 0.08 Å, which is averaged out in the structure that is given.", "The ground state's band edges weren't searched for again with spin–orbit coupling, so its gap with that may be too wide.", "Without a U, the gap in r²SCAN of a compound with moments on an open d shell can be several times too narrow."], "on_the_method": {"known_error": "We have no test on magnets or on bands as narrow as its electrons' and holes', whose masses depend strongly on the functional, and whose real carriers often hop as small polarons."}}, "run_times": {"this_property": ["r²SCAN single point with band energies, 6 runs (36 atoms, 64 k-points, spin-polarised): from 40 s (bands at 32 k-points) to 3.5 min (bands at 222 k-points) on 16 vCPUs, summing to 14 min.", "BoltzTraP2, band interpolation and Boltzmann transport (36 atoms, 20 bands, 476 irreducible k-points): 6 s on 4 vCPUs (Intel Xeon).", "Together these used 3.6 vCPU-hours."]}}